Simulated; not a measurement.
{"formula": "Ti3Pd2In3", "space_group": "P-62m", "property": "magnetic ground state among collinear orders", "method": {"name": "r²SCAN", "program": "dft", "known_error": "On metals with no moment on V to Ni or in an f shell in our tests, it told rightly whether a magnet has a net moment or is an antiferromagnet in 4 of 7, gave moments to 7 of 18 that have no magnetic order, and made weak magnets' moments several times too large. Its competing phases and elements may have used one too. Put on one zero, their energies agreed within 0.13 meV per atom in nine of ten, but about one magnetic run in fifty ended in another state."}, "notes": ["The moments are spins alone, and a site's is that within a sphere whose radius is about 0.4 of its atom's shortest bond.", "The polarisation is averaged over about 0.1 eV.", "r²SCAN can give a metal moments that are too large, or that the real one lacks, and can choose the wrong order."], "caution": "Some of these results are doubtful; see the notes after them.", "structure": {"cell": {"a": 7.403, "c": 3.055}, "sites": [["Ti", "3f", 0.4061, 0, 0], ["Pd", "2d", "1/3", "2/3", 0.5], ["In", "3g", 0.7603, 0, 0.5]], "relaxed_in": "r²SCAN", "starting_structure": "a calculated one, made by putting other elements into a structure from the Materials Project or the Crystallography Open Database and relaxing it with the learned potential PET-OMat"}, "values": {"magnetic_order": "ferrimagnetic", "kind_of_order_is_decided_in_this_method": false, "net_moment_μB_per_formula_unit": 0.61, "magnetisation_T": 0.049, "site_moments_μB": {"Ti": [0.56, -0.67]}, "spin_polarisation_at_fermi_level_percent": 10, "list_of_orders": [{"order": "the ground state's order (spins opposed in 2/3 of the Ti–Ti pairs at 3.89 Å and 2/3 at 5.21 Å)", "energy_meV_per_magnetic_atom": -12.4}, {"order": "spins opposed in 1/3 of the Ti–Ti pairs at 3.89 Å and 2/3 at 5.21 Å", "energy_meV_per_magnetic_atom": -8.3}, {"order": "spins opposed in 2/3 of the Ti–Ti pairs at 3.89 Å and none at 5.21 Å", "energy_meV_per_magnetic_atom": -2.9}, {"order": "parallel spins (0.5 μB on Ti)", "energy_meV_per_magnetic_atom": 0}]}, "ground_state": {"method": "r²SCAN", "program": "dft", "energy_above_hull_meV_per_atom": 0}, "notes_on_the_results": {"notes": ["By their coarse meshes of k-points, the list's energies can be several meV off.", "The magnetic order is undecided, since most of the net moment is that of Ti spins, alone or in chains or layers, on which the other spins' couplings largely cancel, and no order was obtained that differs only in that these alternate. The values are for the one that ends lowest. Spins are parallel out to 3.06 Å, and opposed in 2/3 of the Ti–Ti pairs at 3.89 Å and in 2/3 at 4.95 Å.", "This is the lowest state found from nine collinear starts. The list's distances and energies, per Ti, are from rougher runs with fewer k-points, on the structure relaxed from parallel spins. With the two compared states relaxed and with the full k-points, this state lies 12.1 meV per Ti below parallel spins. The list leaves out the state without moments, which lies at +55."]}}